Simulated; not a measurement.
{"series": "Co(0001) | about 7.5 O atoms per nm² | another conductor", "what_changes": "that conductor, and with it the match of the lattices", "about": "These values are gathered from the members' own records, and the series may have further members that aren't given here. A pair of members is compared in the methods that have both. The methods disagree on it if two put it in opposite orders, each by more than any stated margin, and it's otherwise too close to tell if one is within that margin. Signs are counted likewise. A percentage is null where the mean size is within the margin. Agreement between methods doesn't show that they're right.", "quantities": [{"quantity": "the specific resistance at 300 K, in fΩ m²", "methods_and_checks": ["Landauer transmission at zero bias between perfect leads, by plane-wave DFT, with every method on one structure. The value is 1/G − (1/G₁ + 1/G₂)/2, where G₁ and G₂ are the ballistic conductances of the two leads alone. In a magnet each spin's resistance is found alone, and the two are combined in parallel. A join with foreign atoms is in the lowest form that was found with the conductors' faces free to rearrange, and not as a process would leave it. Leads of one conductor are aligned or twinned, so their clean join has no ordinary grain boundary and little or no resistance, whereas two conductors' has its own. Its values can differ twofold between nearly tied forms, or between repeats. This method missed its lab check. On sharp joins of 27 pairs of elemental metals, the main method differed from the resistances measured in cold, mostly sputtered multilayers by a factor of 1.8 on average, with 16 too high, and several off by over threefold. A magnet counted by a quarter of the sum of its two spins' resistances. Without the 4 pairs that mix most in those samples the mean factor was 1.6. Where two pairs' measurements differ by over 75%, it ordered them rightly 83% of the time. Through a layer of h-BN it was many orders of magnitude under the one measurement, whose transferred sheet may not have been in clean contact. We found no usable measurement for a conducting liner, a residue or a compound's join."], "members": [{"member": "Cu(111)"}, {"member": "Ru(0001)"}]}, {"quantity": "the least work of separation that was found, with the foreign atoms free to take either face, in J/m²", "methods_and_checks": ["Plane-wave DFT, at 0 K, with the other methods as single points. A join with foreign atoms is in the lowest form that was found with the conductors' faces free to rearrange, and not as a process would leave it. Leads of one conductor are aligned or twinned, so their clean join has no ordinary grain boundary and little or no resistance, whereas two conductors' has its own. Its values can differ twofold between nearly tied forms, or between repeats. The work of separation is the least that was found for a cut at the join, with the foreign atoms free to take any place on either face, so a fast crack may need more. The leads' atoms only relax after each such move, though that can rebuild a face. None comes from or goes to the bulk on parting, so the faces keep any vacancies of the join. Works of adhesion missed our lab check, on 12 similar pairs, nearly all with Cu. Clean cells at 0 K differed from the measurements, most of which were made hot, by 99% of their size on average (10 too high)."], "members": [{"member": "Cu(111)"}, {"member": "Ru(0001)"}]}]}